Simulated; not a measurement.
{"formula": "MgSc2VO6", "space_group": "P1", "property": "electric field gradients and quadrupole couplings", "method": {"name": "r²SCAN+U (U = 1 eV on V)", "program": "dft", "known_error": "In our tests on 74 crystals, none a known magnet or with a U, 83 quadrupole couplings lay typically 10% from the measured ones, but small ones can be far off, and in four salts with nearly degenerate d orbitals Fe's Mössbauer splittings were mostly 1.6 to 3 times too large."}, "notes": ["The gradients are for atoms at rest. Vzz is the tensor's principal value of largest size. A coupling is the size of eQVzz/h, for the isotope's tabulated quadrupole moment Q (Stone, IAEA, INDC(NDS)-0833, 2021). A site's number counts its element's sites in the structure's order.", "The gradients are those of the magnetic state, whose order, uneven filling of the orbitals or slight distortion can give a site a gradient or an asymmetry that the structure's symmetry forbids. Where it makes a site's atoms differ, the largest is given. An NQR line leaves out the hyperfine field of that order, which would split it.", "The remaining notes are on the crystal's structure and ground state.", "r²SCAN+U can choose the wrong magnetic order, or give one to a crystal that really has none.", "A U can give moments to a compound with one d electron that really has none, as it does the metal SrVO₃, and VO₂, whose ions really pair."], "caution": "Some of these results are doubtful; see the notes after them.", "structure": {"cell": {"a": 5.155, "b": 5.207, "c": 5.49, "alpha": 90.91, "beta": 117.41, "gamma": 119.74}, "sites": [["Mg", "1a", 0, 0, 0], ["Sc", "1a", 0.5709, 0.2808, 0.8585], ["Sc", "1a", 0.5779, 0.7922, 0.3577], ["V", "1a", 0.9871, 0.4905, 0.48], ["O", "1a", 0.0852, 0.2147, 0.6775], ["O", "1a", 0.0848, 0.3888, 0.1969], ["O", "1a", 0.472, 0.8614, 0.6815], ["O", "1a", 0.4968, 0.106, 0.1851], ["O", "1a", 0.8098, 0.6931, 0.1898], ["O", "1a", 0.8282, 0.5911, 0.6726]], "relaxed_in": "r²SCAN+U (U = 1 eV on V)", "starting_structure": "a calculated one from the Alexandria database"}, "values": {"sites": {"Mg": {"Vzz_1e21_V_per_m2": 0.91, "asymmetry": 0.31, "isotope": "25Mg", "quadrupole_coupling_size_MHz": 4.36, "highest_NQR_line_MHz": 1.28}, "Sc1": {"Vzz_1e21_V_per_m2": 1.75, "asymmetry": 0.96, "isotope": "45Sc", "quadrupole_coupling_size_MHz": 9.29, "highest_NQR_line_MHz": 1.79}, "Sc2": {"Vzz_1e21_V_per_m2": 3.3, "asymmetry": 0.29, "isotope": "45Sc", "quadrupole_coupling_size_MHz": 17.5, "highest_NQR_line_MHz": 3.73}, "V": {"Vzz_1e21_V_per_m2": 6.29, "asymmetry": 0.12, "Vzz_axis": "towards a neighbouring O", "isotope": "51V", "quadrupole_coupling_size_MHz": 7.91, "highest_NQR_line_MHz": 1.69}, "O1": {"Vzz_1e21_V_per_m2": 3.29, "asymmetry": 0.23, "isotope": "17O", "quadrupole_coupling_size_MHz": 2.04, "highest_NQR_line_MHz": 0.605}, "O2": {"Vzz_1e21_V_per_m2": 2.6, "asymmetry": 0.89, "isotope": "17O", "quadrupole_coupling_size_MHz": 1.61, "highest_NQR_line_MHz": 0.434}, "O3": {"Vzz_1e21_V_per_m2": -3.57, "asymmetry": 0.85, "isotope": "17O", "quadrupole_coupling_size_MHz": 2.21, "highest_NQR_line_MHz": 0.599}, "O4": {"Vzz_1e21_V_per_m2": 3.46, "asymmetry": 0.58, "isotope": "17O", "quadrupole_coupling_size_MHz": 2.14, "highest_NQR_line_MHz": 0.607}, "O5": {"Vzz_1e21_V_per_m2": 3.18, "asymmetry": 0.81, "isotope": "17O", "quadrupole_coupling_size_MHz": 1.97, "highest_NQR_line_MHz": 0.537}, "O6": {"Vzz_1e21_V_per_m2": -1.46, "asymmetry": 0.89, "isotope": "17O", "quadrupole_coupling_size_MHz": 0.903, "highest_NQR_line_MHz": 0.243}}}, "ground_state": {"method": "r²SCAN+U", "program": "dft", "energy_above_hull_meV_per_atom": 49, "magnetic_order": "ferromagnetic"}, "notes_on_the_results": {"notes": ["By Löwdin's projections, V's d orbitals hold 3.14 electrons, and dxy + dx²−y² − (dxz + dyz)/2 − dz² is +0.60, with z along the axis of Vzz. These counts move charge from anions to cations, so they compare only between sites with like neighbours, and to about 0.03 electron. A positive imbalance makes Vzz more positive, but uneven p orbitals, which aren't counted, often outweigh it.", "Where the asymmetry is near 1, Vzz's sign and axis say little.", "The remaining notes are on the crystal's structure and ground state.", "The electrons with a U may settle in several states, and this is the lowest that a search found in this cell."]}, "run_times": {"this_property": ["r²SCAN+U single point with electric field gradients (10 atoms, 384 k-points, spin-polarised): 36 s on 16 vCPUs (AMD EPYC).", "r²SCAN+U single point (10 atoms, 384 k-points, spin-polarised): 48 s on 16 vCPUs (AMD EPYC).", "Together these used 22 vCPU-minutes."]}}